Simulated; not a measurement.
{"formula": "Pd5Pt7", "space_group": "C2/m", "property": "magnetic ground state among collinear orders", "method": {"name": "r²SCAN", "program": "dft", "known_error": "On metals with no moment on V to Ni or in an f shell in our tests, it told rightly whether a magnet has a net moment or is an antiferromagnet in 4 of 7, gave moments to 7 of 18 that have no magnetic order, and made weak magnets' moments several times too large. Its competing phases and elements may have used any of our builds. Put on one zero, their energies agreed within 0.13 meV per atom in nine of ten, but about one magnetic run in fifty ended in another state."}, "notes": ["The moments are spins alone, and a site's is that within a sphere whose radius is about 0.4 of its atom's shortest bond.", "A label such as Pd1 counts that element's sites, in the structure's order.", "The values with spin–orbit coupling rest on a further run, with no atom moved and the spins started along c. All the others leave it out."], "caution": "Some of these results are doubtful; see the notes after them.", "structure": {"cell": {"a": 14.425, "b": 2.758, "c": 10.322, "beta": 117.45}, "sites": [["Pd", "2a", 0, 0, 0], ["Pd", "4i", 0.1673, 0, 0.4998], ["Pd", "4i", 0.3058, 0, 0.2487], ["Pt", "2d", 0, 0.5, 0.5], ["Pt", "4i", 0.0256, 0, 0.7465], ["Pt", "4i", 0.3344, 0, 0.0017], ["Pt", "4i", 0.3593, 0, 0.7507]], "relaxed_in": "r²SCAN", "starting_structure": "a calculated one from the Alexandria database"}, "values": {"magnetic_order": "ferromagnetic", "kind_of_order_is_decided_in_this_method": false, "net_moment_μB_per_formula_unit": 4.8, "magnetisation_T": 0.31, "site_moments_μB": {"Pd1": 0.35, "Pd2": 0.41, "Pd3": 0.38, "Pt1": 0.47, "Pt2": 0.44, "Pt3": 0.41, "Pt4": 0.43}, "spin_polarisation_at_fermi_level_percent": -27, "with_spin_orbit": {"sizes_of_spin_moments_μB": {"Pd": 0.0, "Pt": 0.0}, "net_spin_moment_μB_per_formula_unit": 0.0}, "without_it_on_the_same_k_points": {"sizes_of_spin_moments_μB": {"Pd": 0.35, "Pt": 0.4}, "net_spin_moment_μB_per_formula_unit": 4.38}, "list_of_orders": [{"order": "parallel spins", "energy_meV_per_magnetic_atom": 0}, {"order": "no moments", "energy_meV_per_magnetic_atom": 4.7}]}, "ground_state": {"method": "r²SCAN", "program": "dft", "energy_above_hull_meV_per_atom": 34}, "notes_on_the_results": {"notes": ["By their coarse meshes of k-points, the list's energies can be several meV off.", "The polarisation is averaged over about 0.1 eV, and is negative since it favours the minority spin.", "Another structure of this formula, one from our own calculations in space group P2/m, lies 32 meV per atom below the crystal.", "The magnetic order is undecided, since the lowest states are too close to rank with confidence. One of them has no moments, and the values are for another. DFT often gives a metal weak moments that the real one lacks, so this one's may not be real.", "This is the lowest state found from 64 collinear starts. The list's distances and energies, per Pd or Pt atom, are from rougher runs with fewer k-points, on the structure relaxed from parallel spins. With the two compared states relaxed and with the full k-points, the best other state lies 3.9 meV per Pd or Pt atom higher.", "Its states at the Fermi level have no value with spin–orbit coupling, since the ground state and the further runs with it and without it don't all have the same net moment, which may or may not be the coupling's doing.", "The moments vanish in a run with spin–orbit coupling, so the magnetic order that is given may exist only without it."]}}